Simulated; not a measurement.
{"formula": "CoNi4Zn", "space_group": "P4/mmm", "property": "magnetocrystalline anisotropy and orbital moments", "method": {"name": "r²SCAN with spin–orbit coupling, in the projected form, by second variation, summed by tetrahedra", "program": "dft", "known_error": "On 20 ferromagnetic metals in our tests, given their measured structures and orders, it had the measured easy direction for 16 and the anisotropy constant within a factor of two for 10, but another order can reverse its sign. r²SCAN has no unique form for spins that can tilt. On 60 random magnets with small cells, in the DFT code but with smearing, older PAW data and coarser k-meshes, the spin–orbit part in its multicollinear form, which we trust less, differed from the projected form's by a median of 21%, and had the other sign for 6. In the projected form, second variation came within 10% of self-consistent runs for 56 of the 58 of those that had both."}, "notes": ["These values belong to the calculated collinear order, which may well not be the real one, and another order would have others.", "The anisotropy is for 0 K, and includes the dipolar energy. We haven't tested the orbital moments against measurements.", "The remaining notes are on the crystal's structure and ground state.", "r²SCAN puts the magnetic metals Cr, Fe and Co too low in energy beside many of their compounds, so one that has been made can seem unstable, most of all where that element is among its competing phases.", "r²SCAN can give a metal moments that are too large, or that the real one lacks, and can choose the wrong order."], "caution": "Some of these results are doubtful; see the notes after them.", "values": {"anisotropy_constant_MJ_per_m3": -0.21, "anisotropy_energy_meV_per_magnetic_atom": -0.028, "easy_plane_at_right_angles_to": "c", "direction_is_clear_of_the_k_point_error": true, "orbital_moments_μB": {"spins along c": {"Co": 0.092, "Ni1": 0.032, "Ni2": 0.053}, "spins along a": {"Co": 0.081, "Ni1": 0.025, "Ni2": 0.049}}}, "structure": {"cell": {"a": 2.502, "c": 10.418}, "sites": [["Co", "1a", 0, 0, 0], ["Ni", "2g", 0, 0, 0.3279], ["Ni", "2h", 0.5, 0.5, 0.1642], ["Zn", "1d", 0.5, 0.5, 0.5]], "relaxed_in": "r²SCAN", "starting_structure": "a calculated one from the Alexandria database"}, "ground_state": {"method": "r²SCAN", "program": "dft", "energy_above_hull_meV_per_atom": 38, "magnetic_order": "antiferromagnetic", "kind_of_order_is_decided_in_this_method": false}, "notes_on_the_results": {"notes": ["In the calculated order, spins are parallel out to 6.60 Å, and opposed in all of the Ni2–Ni2 pairs at 7.00 Å and in none of the Co–Co pairs at 7.08 Å. That leaves out the Ni atoms with smaller moments. An element's sites are numbered as they come in the structure. The real crystal's pattern can be another.", "Spin–orbit coupling is added to the collinear state by second variation. In r²SCAN the spin moments within atomic spheres are Co ±2.01, Ni1 ±0.41, Ni2 ±0.78 μB. The magnetic atoms are taken to be those of Co and Ni2.", "The spins lie in the plane at right angles to c. Along c they cost 0.0284 meV per magnetic atom more, so K = −0.209 MJ/m³, to within about 0.018 from the k-points and how they are summed.", "In meV per magnetic atom, the energy along a less that along c is made of +0.023 from spin–orbit coupling in second variation with smearing, −0.005 from removing the smearing and −0.046 from the dipolar fields between the atoms (without a sample's shape). Half the change in each element's spin–orbit energy is Co +0.058, Ni −0.036, Zn +0.000. That splits what two elements cause together equally between them, and would add up to the first part if second order were exact.", "Orbital moments are means over a site's atoms, projected on orthogonalised (Löwdin) atomic orbitals, in second variation, and positive where parallel to the atom's spin.", "The elements' parts nearly cancel, so second variation may be far off a self-consistent result.", "The dipolar part is summed over the spin density of the run without spin–orbit coupling. It leaves out each atom's field on itself, taking an atom to be all the points that lie nearest to it.", "In its projected form, r²SCAN sees the spin density only along the direction that is being tested, so a tilt of the spins away from that direction has no exchange field.", "The finest k-mesh has 2,592 points. The directions' energies are summed on it by tetrahedra, which have no smearing but converge more slowly with the k-mesh. The density, the spin and orbital moments and the elements' shares have a Gaussian smearing of 0.1 eV. The PAW data and the cutoff, of 561 eV, are the defaults of the DFT code.", "The remaining notes are on the crystal's structure and ground state.", "The magnetic order is undecided, since the lowest states are too close to rank with confidence."]}, "run_times": {"this_property": ["r²SCAN single point (12 atoms, 324 k-points, spin-polarised): 39 s on 4 vCPUs (Intel Xeon).", "NumPy and SciPy, dipolar sum over the spin density: 8 s on 4 vCPUs (Intel Xeon).", "r²SCAN single point with force-theorem magnetic anisotropy, continued from the converged state, 2 runs (12 atoms, 324 k-points, spin-polarised): 3.2 min and 10 min (2,592-point k-mesh for the non-self-consistent bands) on 4 vCPUs (Intel Xeon).", "Together these used 57 vCPU-minutes."]}}